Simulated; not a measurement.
{"formula": "Ga2Hf5N3", "space_group": "R-3m", "property": "surface energy and work function", "of": {"face": "(0 0 0 1)", "terminations": ["Hf, with N at 1.34 Å beneath it as cut", "Ga, with Hf at 2.21 Å and N at 3.48 Å beneath it as cut"]}, "method": {"name": "r²SCAN on a slab", "program": "dft", "known_error": "In our r²SCAN tests, work functions were 0.2 eV too low on average and up to 0.7 (37 faces of 16 crystals), and five elements' mean surface energies within 21% of measurement; compounds' are untested."}, "notes": ["The surface stress is rough: in our test on one face of a metal, it went from 0.8 to 1.9 N/m with the mesh and the thickness.", "The cut breaks 34.0 Ga–Hf (2.86 Å) bonds per nm², for the two new faces together.", "The slab's two sides differ, so its energy and stress are their means, and any pair of numbers is in the order of the terminations.", "The slab is bare and stoichiometric. A learned potential (PET-OMat) chose its cut and starting positions, from which r²SCAN relaxed it, with its middle held. A reconstruction may have been missed, and no other thickness was tried.", "The values leave out spin–orbit coupling."], "values": {"mean_surface_energy_J_per_m2": 2.44, "work_function_eV": [4.53, 4.3], "mean_tensile_surface_stress_averaged_over_directions_N_per_m": 2.4, "outer_atoms_move_out_from_slab_middle_A": [{"Hf": 0.0}, {"Ga": 0.03}]}, "structure": {"cell": {"a": 3.19, "c": 49.683}, "sites": [["Ga", "6c", 0, 0, 0.0967], ["Hf", "3a", 0, 0, 0], ["Hf", "6c", 0, 0, 0.1922], ["Hf", "6c", 0, 0, 0.2806], ["N", "3b", 0, 0, 0.5], ["N", "6c", 0, 0, 0.3591]], "relaxed_in": "r²SCAN", "starting_structure": "a calculated one, made by putting other elements into a structure from the Materials Project or the Crystallography Open Database and relaxing it with the learned potential PET-OMat", "slab": {"atoms": 10, "thickness_A": 16.6, "surface_cell": {"a": 3.19, "b": 3.19, "gamma": 120.0}}}, "ground_state": {"method": "r²SCAN", "program": "dft", "energy_above_hull_meV_per_atom": 49, "magnetic_order": "none"}, "notes_on_the_results": {"notes": ["Another cut of this face gives 2.27 J/m², as the mean of its two sides."]}, "run_times": {"this_property": ["The learned potential PET-OMat, first guess at the structure, which DFT may not use (10 atoms): 11 s on 4 vCPUs (AMD EPYC).", "The learned potential PET-OMat, screening and relaxations of candidate slabs, 3 runs (at most 112 atoms): from 36 s (1 face) to 4.9 min (14 faces) on 16 vCPUs, summing to 6.6 min.", "r²SCAN relaxation in a fixed cell (40 atoms, 36 k-points, cell with vacuum, 6 steps): 3.2 min on 16 vCPUs (Intel Xeon).", "r²SCAN single point, 3 runs: from 2.1 min (10 atoms, 1,632 k-points) to 6.8 min (40 atoms, 68 k-points, cell with vacuum) on 4 vCPUs (Intel Xeon), summing to 11 min.", "r²SCAN relaxation in a fixed cell, 2 runs (10 atoms, 144 k-points, cell with vacuum, 3 steps): 15 to 29 s each on 4 vCPUs.", "r²SCAN relaxation in a fixed cell (40 atoms, 36 k-points, cell with vacuum, 6 steps): 89 s on 16 vCPUs (AMD EPYC).", "r²SCAN single point, 3 runs (10 atoms): from 25 s (289 k-points, cell with vacuum) to 96 s (1,156 k-points) on 4 vCPUs (Intel Xeon), summing to 2.6 min.", "r²SCAN single point (40 atoms, 68 k-points, cell with vacuum): 5.4 min on 16 vCPUs (Intel Xeon).", "Together these used 5.4 vCPU-hours.", "These runs were for 4 cuts of its faces together."]}}